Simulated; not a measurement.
{"material": "amorphous Si₀.₇Al₀.₃O₁.₅₉N₀.₁₈ on monolayer MoS₂", "family": "amorphous insulators on monolayer channels", "design": {"channel": "MoS2", "host": "Si", "guest": "Al", "share": 0.3, "nitrogen": 0.1}, "what": "one periodic stack of amorphous Si₀.₇Al₀.₃O₁.₅₉N₀.₁₈ and monolayer MoS₂, with two interfaces", "formula": "Al14Mo12H8N8O79S24Si33", "method": "A stack is periodic, with one perfect trigonal prismatic sheet of 12 formula units between the two faces of a film of the insulator. The film was melted and quenched alone by the learned potential PET-MAD, with every mass set to 25 u, and four hydrogens on each face, which extra anions balance (two H₂O in an oxide). Restraints kept it within 21 Å, the anions apart, and each hydrogen on an anion near its face. That potential, with D3's dispersion, laid the sheet on the film and set the stack's height. Then r²SCAN+rVV10 relaxed its atoms for up to about eight steps at Γ, and r²SCAN at one other k-point lined up the sheet and the film's middle by the potentials at their atoms. The insulator's edges are medians over 6 cells of the glass alone, which PET-MAD quenched and r²SCAN relaxed. They are from PBE0 with 1/ε∞ of exact exchange, in one snapshot of PET-MAD's zero-point and 300 K vibrations. The sheet is cut from the 2H crystal, as r²SCAN+rVV10 relaxes that. Its edges are the free sheet's in HSE06, each moved as spin–orbit coupling moves r²SCAN's. The code is our DFT code, but for the crystal, the spin–orbit shifts and the glass's ε∞, which are VASP's.", "check_against_measurements": {"summary": "This method failed its check, against 20 barriers for holes by photoemission on MoS₂ and WS₂ of one or more layers. A change of insulator was 1.31 eV off (root mean square), where 0.5 was allowed and predicting no change gives 1.28. The values were 1.0 eV off, and the worst, one each of TiO₂ and ZnO, 2.5 eV. Three changes of channel on silica were 0.95 eV off, against 0.57. Six conduction edges by internal photoemission were from 0.4 eV too low to 1.4 eV too high. These figures are from before hydrogen was tethered to the anions in the melt. The channel's gap, which the barrier for electrons subtracts, is unchecked, as are the density, the permittivity and the bonds.", "properties": {}}, "caveats": ["The barriers rest on the dipoles of the film's faces, which the potential and the assumed amount of hydrogen set, and the standard errors leave that out. The potential feels no long-range field, and nothing keeps a film unpolarised. So a stack's barriers are for the film's middle, between faces whose own can differ by 2 eV. An insulator that is grown on a sheet may meet it quite differently, and its screening of the sheet's gap isn't included.", "A stack has a gap if r²SCAN gives it over 0.3 eV at its one k-point. The others are averaged in, and the mean is unsound if they are the majority.", "By our own rule, a cell is partly crystallised if its cations' strongest Bragg peak is over half a perfect crystal's. Glassy ones have 0.15 to 0.4 of it, and some lie between.", "The hybrid's gaps of these glasses can miss those of real films by about 2 eV either way. Silica's is 9.9 eV against a measured 8.9 (Afanas'ev and Stesmans, 2000).", "The quick quench leaves defects in some films, such as molecules of water, or silicon with under four anions."], "against_photoemission": "This very pair wasn't compared. In the check's SiO₂ on monolayer MoS₂, the insulator's conduction edge over the channel's valence edge is 1.41 eV above one group's measured value. In the check's SiO₂ on multilayer MoS₂, the insulator's conduction edge over the channel's valence edge is 0.97 eV above one group's measured value. Nitrogen moves the valence edge, and this design may miss by another amount.", "this_stack": {"electron_barrier_ev": 3.481, "hole_barrier_ev": 2.519, "r2scan_gap_at_one_k_point_ev": 1.611}, "mean_of_all_stacks": {"electron_barrier_ev": 2.873, "hole_barrier_ev": 3.122, "percent_with_a_gap": 93.75}, "partly_crystallised": false, "strongest_bragg_peak_of_the_cations": 0.294, "closest_pair_across_without_hydrogen": {"atoms": "S–O", "angstrom": 2.95}, "hydrogens_on_no_anion": 0, "oxygens_with_two_or_more_hydrogens": 0, "silicons_with_under_four_anions": 0, "quench_ps": 14.4, "structure_from_learned_potential": {"lattice_angstrom": [[11.0, 0.0, 0.0], [-5.5, 9.526, 0.0], [0.0, 0.0, 27.172]], "sites_fractional": [["Mo", 0.1551, 0.6596, 0.0554], ["S", 0.8215, 0.3255, 0.9979], ["S", 0.8229, 0.3274, 0.112], ["Mo", 0.3223, 0.9931, 0.0553], ["S", 0.9895, 0.6596, 0.9977], ["S", 0.988, 0.6596, 0.1122], ["Mo", 0.1553, 0.1601, 0.0549], ["S", 0.8217, 0.8271, 0.9977], ["S", 0.822, 0.8261, 0.1122], ["Mo", 0.3215, 0.4929, 0.0554], ["S", 0.9881, 0.16, 0.9979], ["S", 0.9896, 0.1607, 0.1122], ["Mo", 0.4869, 0.825, 0.0562], ["S", 0.1554, 0.4938, 0.998], ["S", 0.1549, 0.4932, 0.1126], ["Mo", 0.4879, 0.3257, 0.0549], ["S", 0.1563, 0.9934, 0.998], ["S", 0.1552, 0.9936, 0.112], ["Mo", 0.6543, 0.6601, 0.0547], ["S", 0.3222, 0.3269, 0.998], ["S", 0.3215, 0.3259, 0.1123], ["Mo", 0.822, 0.9932, 0.0555], ["S", 0.4872, 0.6601, 0.9981], ["S", 0.4884, 0.659, 0.1129], ["Mo", 0.6547, 0.1596, 0.0556], ["S", 0.3222, 0.8262, 0.9985], ["S", 0.3206, 0.8264, 0.1129], ["Mo", 0.8222, 0.4931, 0.0547], ["S", 0.4889, 0.1591, 0.9981], ["S", 0.4882, 0.1605, 0.1126], ["Mo", 0.9888, 0.826, 0.0549], ["S", 0.6548, 0.493, 0.9976], ["S", 0.6547, 0.4945, 0.111], ["Mo", 0.989, 0.3269, 0.0551], ["S", 0.6523, 0.9905, 0.9995], ["S", 0.6552, 0.993, 0.1129], ["O", 0.6433, 0.4328, 0.5992], ["O", 0.9899, 0.2831, 0.669], ["O", 0.1369, 0.2803, 0.7978], ["Al", 0.0529, 0.3712, 0.7873], ["Si", 0.9942, 0.7696, 0.5788], ["O", 0.8035, 0.2959, 0.2984], ["Si", 0.0512, 0.8324, 0.4357], ["O", 0.6803, 0.0077, 0.8082], ["O", 0.0027, 0.4438, 0.4083], ["Si", 0.033, 0.8256, 0.7546], ["O", 0.4332, 0.9632, 0.4852], ["Al", 0.0118, 0.923, 0.6478], ["O", 0.8783, 0.6981, 0.7436], ["N", 0.6754, 0.8431, 0.3927], ["Al", 0.818, 0.4445, 0.273], ["O", 0.1182, 0.6746, 0.8554], ["O", 0.9603, 0.8713, 0.3995], ["O", 0.5913, 0.2212, 0.6621], ["O", 0.9621, 0.0272, 0.6755], ["O", 0.8404, 0.3641, 0.6133], ["O", 0.8907, 0.9626, 0.3264], ["O", 0.7149, 0.0953, 0.4164], ["Al", 0.5526, 0.4008, 0.2519], ["O", 0.4077, 0.3015, 0.5358], ["O", 0.4293, 0.237, 0.7317], ["Si", 0.622, 0.9665, 0.377], ["Al", 0.7921, 0.0492, 0.5661], ["Si", 0.9812, 0.9991, 0.5076], ["Si", 0.5063, 0.6235, 0.7114], ["O", 0.0998, 0.9306, 0.5937], ["O", 0.5274, 0.7249, 0.4818], ["Si", 0.9372, 0.5411, 0.403], ["O", 0.0047, 0.6466, 0.3577], ["Si", 0.8197, 0.1151, 0.4613], ["O", 0.0624, 0.5014, 0.5173], ["O", 0.3721, 0.7784, 0.8116], ["Si", 0.7434, 0.9785, 0.8615], ["N", 0.2138, 0.8802, 0.4141], ["O", 0.3255, 0.0606, 0.3332], ["Si", 0.2961, 0.1719, 0.304], ["O", 0.1486, 0.5451, 0.7807], ["O", 0.3422, 0.2794, 0.4414], ["O", 0.6021, 0.9277, 0.5583], ["O", 0.2937, 0.4728, 0.4011], ["O", 0.1179, 0.5079, 0.6139], ["O", 0.7764, 0.0757, 0.6278], ["O", 0.6381, 0.4751, 0.7652], ["Si", 0.3023, 0.9159, 0.3563], ["Al", 0.7952, 0.5955, 0.4875], ["O", 0.0481, 0.2392, 0.3509], ["Al", 0.7173, 0.6331, 0.5992], ["O", 0.5381, 0.4839, 0.3866], ["Si", 0.8791, 0.1111, 0.6731], ["Si", 0.7638, 0.1426, 0.2804], ["O", 0.0882, 0.7017, 0.57], ["O", 0.8477, 0.6749, 0.5468], ["Al", 0.3408, 0.5786, 0.4607], ["Si", 0.6836, 0.5242, 0.3601], ["O", 0.7305, 0.6848, 0.4559], ["Al", 0.5084, 0.7441, 0.5509], ["O", 0.9762, 0.2412, 0.4616], ["Si", 0.2427, 0.2829, 0.8389], ["O", 0.9084, 0.1426, 0.2671], ["O", 0.6706, 0.1107, 0.2299], ["O", 0.4057, 0.2398, 0.2599], ["O", 0.8748, 0.279, 0.7903], ["O", 0.1064, 0.8985, 0.6987], ["O", 0.3229, 0.2945, 0.343], ["Si", 0.5075, 0.1547, 0.713], ["O", 0.8875, 0.7388, 0.6301], ["Si", 0.7125, 0.3668, 0.6399], ["N", 0.1682, 0.7966, 0.7641], ["O", 0.9067, 0.9794, 0.5609], ["Si", 0.159, 0.6077, 0.5583], ["O", 0.3984, 0.3324, 0.8171], ["N", 0.7007, 0.3962, 0.217], ["O", 0.2292, 0.8014, 0.312], ["Si", 0.031, 0.9826, 0.8484], ["O", 0.2508, 0.3889, 0.8819], ["O", 0.9857, 0.587, 0.2672], ["Si", 0.3719, 0.3772, 0.3935], ["N", 0.3304, 0.6894, 0.57], ["O", 0.0204, 0.9306, 0.792], ["Si", 0.2051, 0.6984, 0.8048], ["O", 0.0204, 0.8578, 0.8837], ["O", 0.1786, 0.1227, 0.8593], ["O", 0.0341, 0.888, 0.4903], ["O", 0.7403, 0.0895, 0.8996], ["O", 0.4186, 0.6436, 0.6698], ["O", 0.777, 0.4795, 0.6843], ["Si", 0.3496, 0.8614, 0.4404], ["O", 0.674, 0.4259, 0.5032], ["Si", 0.2385, 0.8562, 0.7067], ["O", 0.5664, 0.7373, 0.7546], ["O", 0.6156, 0.1643, 0.7549], ["Al", 0.0717, 0.3486, 0.5103], ["Si", 0.099, 0.6394, 0.3117], ["O", 0.6261, 0.8158, 0.8624], ["Si", 0.7446, 0.1406, 0.7685], ["O", 0.7492, 0.136, 0.5122], ["Si", 0.4669, 0.3763, 0.7632], ["O", 0.1542, 0.5324, 0.3229], ["O", 0.9596, 0.6528, 0.4505], ["O", 0.5592, 0.1862, 0.5573], ["Al", 0.1142, 0.4117, 0.3701], ["O", 0.1319, 0.1475, 0.5066], ["O", 0.1354, 0.1129, 0.2864], ["O", 0.7671, 0.4722, 0.3968], ["O", 0.2285, 0.7445, 0.6689], ["O", 0.7912, 0.0807, 0.7234], ["Al", 0.5379, 0.8073, 0.8067], ["O", 0.669, 0.0234, 0.3214], ["Si", 0.5647, 0.3297, 0.5443], ["Si", 0.0024, 0.1213, 0.309], ["O", 0.4097, 0.4659, 0.7345], ["Si", 0.2875, 0.2891, 0.497], ["O", 0.5985, 0.6716, 0.5779], ["O", 0.6467, 0.6214, 0.6864], ["O", 0.5348, 0.5377, 0.2314], ["O", 0.6705, 0.4495, 0.3063], ["O", 0.9035, 0.0131, 0.8576], ["O", 0.7648, 0.6867, 0.345], ["Si", 0.6864, 0.8023, 0.4537], ["O", 0.2845, 0.6973, 0.4525], ["Al", 0.2953, 0.6558, 0.6364], ["N", 0.8299, 0.9644, 0.4724], ["Al", 0.5636, 0.0486, 0.5277], ["N", 0.2621, 0.4264, 0.501], ["Si", 0.738, 0.5711, 0.7206], ["O", 0.9843, 0.2617, 0.5683], ["N", 0.4453, 0.9133, 0.3847], ["Si", 0.8224, 0.8424, 0.3665], ["Si", 0.9802, 0.3483, 0.616], ["O", 0.3898, 0.9946, 0.7035], ["H", 0.6771, 0.2999, 0.204], ["H", 0.4546, 0.5459, 0.2394], ["H", 0.6378, 0.0219, 0.2139], ["H", 0.738, 0.4641, 0.1884], ["H", 0.0492, 0.8843, 0.9175], ["H", 0.31, 0.4058, 0.9101], ["H", 0.8225, 0.1421, 0.9196], ["H", 0.0932, 0.7426, 0.867]]}, "structure_after_r2scan": {"lattice_angstrom": [[11.0, 0.0, 0.0], [-5.5, 9.526, 0.0], [0.0, 0.0, 27.172]], "sites_fractional": [["Mo", 0.1213, 0.6439, 0.0555], ["S", 0.7881, 0.3098, 0.9976], ["S", 0.7892, 0.3105, 0.112], ["Mo", 0.2887, 0.9772, 0.0556], ["S", 0.9554, 0.6443, 0.9977], ["S", 0.9539, 0.6434, 0.1128], ["Mo", 0.1217, 0.1441, 0.0553], ["S", 0.7883, 0.8113, 0.9976], ["S", 0.7878, 0.8103, 0.1129], ["Mo", 0.2884, 0.4774, 0.0555], ["S", 0.9551, 0.1437, 0.9979], ["S", 0.9553, 0.1442, 0.1129], ["Mo", 0.4537, 0.8094, 0.056], ["S", 0.1223, 0.4781, 0.9979], ["S", 0.1215, 0.4771, 0.1129], ["Mo", 0.4552, 0.3103, 0.0551], ["S", 0.122, 0.977, 0.9982], ["S", 0.1213, 0.9773, 0.1129], ["Mo", 0.6214, 0.6445, 0.055], ["S", 0.2887, 0.3109, 0.998], ["S", 0.2886, 0.3104, 0.1129], ["Mo", 0.7881, 0.9771, 0.0555], ["S", 0.4542, 0.6442, 0.9978], ["S", 0.4551, 0.6432, 0.1131], ["Mo", 0.6213, 0.1433, 0.0554], ["S", 0.2882, 0.8104, 0.9981], ["S", 0.2873, 0.8102, 0.1133], ["Mo", 0.7883, 0.4773, 0.0547], ["S", 0.4551, 0.1432, 0.9978], ["S", 0.4555, 0.1444, 0.1131], ["Mo", 0.9544, 0.8103, 0.0554], ["S", 0.6213, 0.4774, 0.9974], ["S", 0.6213, 0.4781, 0.1118], ["Mo", 0.9557, 0.3107, 0.0551], ["S", 0.619, 0.9746, 0.9988], ["S", 0.6213, 0.9768, 0.1131], ["O", 0.6537, 0.4373, 0.5989], ["O", 0.9992, 0.2852, 0.6693], ["O", 0.1447, 0.2832, 0.7964], ["Al", 0.0604, 0.3741, 0.7867], ["Si", 0.0026, 0.7714, 0.5784], ["O", 0.8142, 0.3021, 0.299], ["Si", 0.0611, 0.8374, 0.4354], ["O", 0.6858, 0.0123, 0.809], ["O", 0.0108, 0.4471, 0.4084], ["Si", 0.0415, 0.8301, 0.7541], ["O", 0.4445, 0.9666, 0.4846], ["Al", 0.0185, 0.9259, 0.6467], ["O", 0.8858, 0.7022, 0.745], ["N", 0.6848, 0.8472, 0.3923], ["Al", 0.8283, 0.4499, 0.2731], ["O", 0.1184, 0.675, 0.8545], ["O", 0.9701, 0.8756, 0.399], ["O", 0.5999, 0.2262, 0.6621], ["O", 0.9669, 0.0272, 0.6757], ["O", 0.8522, 0.3712, 0.6149], ["O", 0.9006, 0.9655, 0.3255], ["O", 0.7247, 0.0987, 0.4162], ["Al", 0.5638, 0.4075, 0.2516], ["O", 0.4169, 0.3039, 0.5367], ["O", 0.4373, 0.2415, 0.7316], ["Si", 0.6318, 0.9707, 0.3768], ["Al", 0.8035, 0.057, 0.5664], ["Si", 0.9904, 0.0035, 0.5076], ["Si", 0.5143, 0.6292, 0.7129], ["O", 0.1086, 0.9323, 0.5933], ["O", 0.5365, 0.7285, 0.4817], ["Si", 0.9462, 0.5452, 0.4026], ["O", 0.0122, 0.6487, 0.3569], ["Si", 0.8297, 0.1193, 0.4612], ["O", 0.0732, 0.5048, 0.5171], ["O", 0.3767, 0.783, 0.8134], ["Si", 0.7501, 0.9831, 0.862], ["N", 0.2234, 0.8841, 0.4137], ["O", 0.3334, 0.0621, 0.3314], ["Si", 0.3052, 0.1762, 0.3037], ["O", 0.1565, 0.5481, 0.7809], ["O", 0.3535, 0.2839, 0.4422], ["O", 0.6139, 0.9327, 0.5583], ["O", 0.3015, 0.4748, 0.4015], ["O", 0.1302, 0.5095, 0.6139], ["O", 0.7839, 0.0805, 0.6283], ["O", 0.6454, 0.4782, 0.7663], ["Si", 0.3119, 0.9193, 0.3558], ["Al", 0.8036, 0.5987, 0.4861], ["O", 0.0554, 0.2409, 0.3516], ["Al", 0.7267, 0.6364, 0.597], ["O", 0.5461, 0.4882, 0.3861], ["Si", 0.8863, 0.1137, 0.6736], ["Si", 0.7749, 0.149, 0.2807], ["O", 0.0931, 0.6996, 0.5712], ["O", 0.8571, 0.6795, 0.5454], ["Al", 0.3493, 0.582, 0.4609], ["Si", 0.6923, 0.5285, 0.36], ["O", 0.7395, 0.6888, 0.455], ["Al", 0.5183, 0.7492, 0.5509], ["O", 0.9865, 0.2451, 0.4616], ["Si", 0.2487, 0.2867, 0.8385], ["O", 0.9191, 0.1486, 0.267], ["O", 0.6819, 0.1181, 0.2301], ["O", 0.4155, 0.248, 0.2601], ["O", 0.8822, 0.2823, 0.7913], ["O", 0.1133, 0.9009, 0.6979], ["O", 0.3294, 0.294, 0.3444], ["Si", 0.515, 0.1588, 0.7128], ["O", 0.894, 0.7413, 0.6292], ["Si", 0.722, 0.3723, 0.6403], ["N", 0.1758, 0.7996, 0.7635], ["O", 0.9159, 0.9841, 0.561], ["Si", 0.169, 0.6106, 0.5585], ["O", 0.4046, 0.3347, 0.8173], ["N", 0.7111, 0.4009, 0.217], ["O", 0.2391, 0.8032, 0.3119], ["Si", 0.0375, 0.9879, 0.8472], ["O", 0.2544, 0.3942, 0.8805], ["O", 0.9969, 0.5908, 0.2664], ["Si", 0.3806, 0.3802, 0.394], ["N", 0.3405, 0.6965, 0.57], ["O", 0.0331, 0.9389, 0.7909], ["Si", 0.2103, 0.7013, 0.8049], ["O", 0.0221, 0.8603, 0.8821], ["O", 0.1837, 0.1277, 0.8601], ["O", 0.044, 0.8928, 0.49], ["O", 0.7486, 0.09, 0.9023], ["O", 0.4288, 0.652, 0.6711], ["O", 0.7838, 0.4849, 0.6849], ["Si", 0.3596, 0.8653, 0.4398], ["O", 0.6826, 0.4297, 0.5029], ["Si", 0.2459, 0.8593, 0.7061], ["O", 0.5717, 0.7408, 0.757], ["O", 0.6233, 0.168, 0.7546], ["Al", 0.0814, 0.3515, 0.5105], ["Si", 0.1084, 0.6418, 0.3114], ["O", 0.6313, 0.8216, 0.8641], ["Si", 0.7517, 0.1442, 0.769], ["O", 0.7592, 0.141, 0.512], ["Si", 0.4743, 0.3801, 0.7635], ["O", 0.1625, 0.5341, 0.323], ["O", 0.9697, 0.6577, 0.45], ["O", 0.5703, 0.19, 0.5573], ["Al", 0.1222, 0.4139, 0.3705], ["O", 0.1415, 0.1522, 0.5074], ["O", 0.1448, 0.1183, 0.2856], ["O", 0.7758, 0.4774, 0.3972], ["O", 0.2355, 0.7472, 0.6685], ["O", 0.8, 0.0847, 0.7243], ["Al", 0.5423, 0.8111, 0.8087], ["O", 0.6805, 0.0288, 0.3213], ["Si", 0.5745, 0.3326, 0.5442], ["Si", 0.0116, 0.1252, 0.3089], ["O", 0.4172, 0.4705, 0.7352], ["Si", 0.2976, 0.2934, 0.4977], ["O", 0.6057, 0.6737, 0.5779], ["O", 0.6553, 0.6288, 0.6888], ["O", 0.5508, 0.5446, 0.2284], ["O", 0.6801, 0.4546, 0.3062], ["O", 0.9096, 0.0185, 0.8548], ["O", 0.7741, 0.6909, 0.3448], ["Si", 0.6955, 0.8065, 0.4535], ["O", 0.294, 0.7009, 0.4518], ["Al", 0.306, 0.6611, 0.6363], ["N", 0.8394, 0.9687, 0.4723], ["Al", 0.5736, 0.0518, 0.5275], ["N", 0.2727, 0.4309, 0.502], ["Si", 0.745, 0.5757, 0.7218], ["O", 0.9906, 0.264, 0.5685], ["N", 0.4555, 0.9188, 0.3841], ["Si", 0.8319, 0.8468, 0.3662], ["Si", 0.9901, 0.3519, 0.6166], ["O", 0.3968, 0.9986, 0.7032], ["H", 0.6878, 0.3034, 0.2052], ["H", 0.4778, 0.5641, 0.2368], ["H", 0.6445, 0.0274, 0.2151], ["H", 0.7488, 0.4672, 0.1879], ["H", 0.0454, 0.8831, 0.9165], ["H", 0.2977, 0.3996, 0.9118], ["H", 0.8373, 0.1596, 0.9158], ["H", 0.0948, 0.7438, 0.8661]]}, "definitions": "The barrier for holes is the channel's valence edge less the insulator's, and that for electrons is the insulator's conduction edge less the channel's. By our own rule, the glass's valence edge passes over one filled level for every 20 anions, which in oxides usually puts it 0.2 to 0.7 eV under the highest, and with nitrogen can put it further. Its conduction edge passes over up to as many empty levels that are spread over fewer than ten atoms.", "run_times": ["r²SCAN and HSE06 on the channel in our DFT code, 2 runs (3 to 12 atoms): 8 to 30 s each on 16 vCPUs (AMD EPYC, Intel Xeon).", "melt, quench and vibrations of the glass with PET-MAD, 6 runs (119 atoms): 1,341 to 2,160 s each on 4 vCPUs (AMD EPYC, Intel Xeon).", "r²SCAN relaxation of the glass in our DFT code, 6 runs (119 atoms): 107 to 405 s each on 16 vCPUs (AMD EPYC, Intel Xeon).", "levels of the glass in our DFT code, once with HSE06 and twice with dielectric-dependent PBE0, 6 runs (119 atoms): 224 to 442 s each on 16 vCPUs (AMD EPYC, Intel Xeon).", "melt and quench of the film with PET-MAD, 16 runs (142 atoms): 2,195 to 3,516 s each on 4 vCPUs (AMD EPYC).", "relaxation of the sheet on the film with PET-MAD and D3, 16 runs (178 atoms): 545 to 875 s each on 4 vCPUs (AMD EPYC).", "r²SCAN+rVV10 relaxation of the stack in our DFT code, 16 runs (178 atoms): 58 to 179 s each on 16 vCPUs (AMD EPYC, Intel Xeon)."]}